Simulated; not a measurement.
{"formula": "SrBi2Ta2O9", "space_group": "Cmc2_1", "property": "point defect", "of": {"defect": "O vacancy", "site": ["O", "4a", 0, 0.2068, 0.4828]}, "method": {"name": "r²SCAN supercell at one k-point, searched from several starting structures in PBEsol, corrected for its size, and set against HSE06's band edges, with the energies of the states that are stable or nearly so from a larger supercell of 252 atoms", "program": "VASP 6.6.1, with our DFT code for the band edges and the permittivity, and pydefect 0.10.1 for the correction", "known_error": "Seven anion vacancies' levels were 0.6 eV from measured ones on average; formation energies were 0.5 eV off for Schottky and Frenkel pairs, nearly all in halides, and a like calculation of neutral oxygen vacancies was 0.8 eV off; those tests had no larger supercell."}, "caution": "Some of these results are doubtful; see the notes after them.", "values": {"host_band_gap_eV": 3.75, "stable_charges": [2, 1, 0], "further_charges_may_be_stable": true, "transition_levels": [{"charges": "+2/+1", "above_valence_band_eV": 3.75, "below_conduction_band_eV": 0.0, "kind": "shallow donor"}, {"charges": "+1/0", "above_valence_band_eV": 3.75, "below_conduction_band_eV": 0.0, "kind": "shallow donor"}], "formation_energy_with_fermi_level_at_valence_band_top_eV": {"+2": -3.76, "+1": -0.01, "0": 3.74}, "formation_energy_with_fermi_level_in_mid_gap_eV": -0.01, "growth_for_these_energies": {"favours_the_defect": "most", "chemical_potentials_from_elements_at_0_K_eV": {"O": -2.25}, "in_equilibrium_with": ["elemental Bi", "solid SrTa₂O₆ from the Materials Project"]}, "opposite_growth": {"chemical_potentials_from_elements_at_0_K_eV": {"O": -1.1}, "in_equilibrium_with": ["O₂ gas at 1000 K and 1 bar"], "adds_to_formation_energy_eV": 1.15}}, "structure": {"cell": {"a": 25.136, "b": 5.553, "c": 5.558}, "sites": [["Sr", "4a", 0, 0.2479, 0], ["Bi", "8b", 0.1999, 0.2819, 0.0865], ["Ta", "8b", 0.0833, 0.2521, 0.4971], ["O", "4a", 0, 0.2068, 0.4828], ["O", "8b", 0.0675, 0.491, 0.7453], ["O", "8b", 0.0836, 0.0132, 0.2252], ["O", "8b", 0.1567, 0.317, 0.4772], ["O", "8b", 0.2502, 0.0203, 0.2954]], "relaxed_in": "r²SCAN", "starting_structure": "a measured one from the Crystallography Open Database"}, "ground_state": {"method": "r²SCAN", "program": "our DFT code", "energy_above_hull_meV_per_atom": 0, "magnetic_order": "none"}, "notes_on_the_results": {"notes": ["Charges from +2 to 0 were calculated, in a supercell of 112 atoms whose images lie 11.1 Å apart. There, at one mean-value k-point, away from Γ, VASP relaxed 17 defect structures with PBEsol, and then, with r²SCAN, the best at each charge that the defect held. A relaxation stops, often at its first step in the second functional, once it is predicted to gain under 4 meV more in the first or 8 meV in the second, and that gain is counted. One that runs out of steps may have up to 50 meV left. The size correction (after Kumagai and Oba) uses a static permittivity of 66 to 86 by axis. Each of three sites of O had its own search through the charges. The numbers here are for the site O1, on which the defect costs least in r²SCAN, to within 0.1 eV, in mid-gap. Of the five sites that O has, only three were calculated.", "Aligned by the mean electrostatic potential, HSE06's valence-band top lies 0.57 eV below r²SCAN's, and its conduction-band bottom 0.24 eV above r²SCAN's, whose gap is 2.93 eV with the supercell's settings. These values leave out spin–orbit coupling, which narrows the ground state's gap by 0.02 eV. Unless it is said below, a deep level stays put while those edges move, so its depth changes by that edge's shift.", "With r²SCAN, VASP also relaxed the states that are stable or nearly so in a larger supercell, of 252 atoms whose images lie 15.1 Å apart, and corrected them likewise. That changed their energies by −0.02 eV at +2. The results include those changes, while the structures and any other state's energy are the first cell's. Counting from the valence-band top, the first cell alone gave (+2/+1) shallow, under 0.01 eV from the conduction-band bottom by a hydrogen-like model; (+1/0) shallow, under 0.01 eV from the conduction-band bottom by a hydrogen-like model.", "The level (+2/+1) is shallow: no deeper state of its electron was found by a search that began in PBEsol, and a hydrogen-like model with a calculated band mass of 0.55 free-electron masses binds it by under 0.01 eV. The level (+1/0) is shallow: no deeper state of its electron was found by a search that began in PBEsol, and a hydrogen-like model with a calculated band mass of 0.55 free-electron masses binds it by under 0.01 eV.", "At a charge of +2, its 2 nearest Ta (at first 2.11 Å away) move about 0.2 Å outwards, and its nearest Sr (at first 2.53 Å away) moves about 0.1 Å outwards.", "No run was made at a negative charge, since the search stops where PBEsol shows no level of the defect's own for more electrons, so such a state isn't ruled out.", "The levels on the other sites are only for information, and are from r²SCAN's energies in the first supercell, counted from HSE06's valence-band top. On O4 it costs 0.13 eV more in mid-gap, and has (+2/0) at 3.25 eV. On O3 it costs 1.02 eV more in mid-gap, and has (+2/+1) at 3.36 eV; (+1/0) unsettled at 3.68 eV. Another site is within 0.1 eV of the cheapest somewhere in the gap, and its donor and deepest levels may differ from the reported site's by over 0.25 eV, so the real crystal may have both sites' levels.", "O₂ is taken as no richer than at 1000 K and 1 bar, and all else is at 0 K. With the Fermi level less than 1.88 eV above the valence-band top its energy is below zero, so it would form until it had pushed the Fermi level back.", "An element's sites are numbered in the order in which the structure lists them. In such a compound of Bi and Ta, HSE06's gap may be too wide as well as too narrow, and the levels' depths err with it. The edges' error also passes into the formation energies of charged states, and of those with a shallow or localised carrier.", "The remaining notes are on the crystal's structure and ground state.", "Without spin–orbit coupling, a wide gap in r²SCAN of an oxide of Bi is typically within about 10% of the measured edge of absorption."]}, "run_times": {"this_property": ["Our DFT code, r²SCAN single point (28 atoms, 36 k-points): 13 s on 4 vCPUs (AMD EPYC).", "Our DFT code, HSE06 single point with band energies (28 atoms, 36 k-points, bands at 3 k-points): 3.7 min on 16 vCPUs (AMD EPYC).", "Our DFT code, r²SCAN single point with band energies (28 atoms, 72 k-points, bands at 4 k-points): 10 s on 16 vCPUs (AMD EPYC).", "Our DFT code, r²SCAN DFPT Γ-point phonons, permittivity and Born charges with their ground state (28 atoms, 48 k-points, further k-points of its own for the field's response): 2.9 min on 16 vCPUs (AMD EPYC).", "pydefect, finite-size charge corrections, 22 runs: 2 to 4 s each on 4 vCPUs, summing to 51 s.", "Its runs, timed or not, include those on the perfect crystal, and any on an element, but not those behind its hull of competing phases."]}}